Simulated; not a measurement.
{"formula": "AgNb3O8", "space_group": "Ibam", "property": "point defect", "of": {"defect": "Nb on Ag's site"}, "method": {"name": "HSE06 supercell at one k-point, with the atoms held where r²SCAN left them after a search in PBEsol, and corrected for its size", "program": "VASP 6.6.1, with our DFT code for the band gap and the permittivities, and pydefect 0.10.1 for the correction", "known_error": "This sort of defect wasn't checked systematically, but donors' levels deeper than 0.1 eV were 0.3 eV from measured ones on average, and anion vacancies' 0.5 eV."}, "notes": ["Charges from +4 to +2 were calculated, in a supercell of 96 atoms whose images lie 10.2 Å apart. There, at one k-point, VASP relaxed eight defect structures with PBEsol, and then, with r²SCAN, the best at each charge that the defect held. A relaxation stops, often at its first step in the second functional, once it is predicted to gain under 4 meV more in the first or 8 meV in the second, and that gain is counted. One that runs out of steps may have up to 50 meV left. The size correction (after Kumagai and Oba) uses a static permittivity of 24 to 75 by axis.", "Where Nb has a partly filled d or f shell, its levels are less sure, since its structures and spins are r²SCAN's, and a hybrid too can misplace such a shell.", "In such a compound of Nb, HSE06's gap may be too wide as well as too narrow, and the levels' depths err with it.", "The remaining notes are on the crystal's structure and ground state.", "The measured crystal that matches it was made under high pressure, and may be only metastable at normal pressure.", "A real form can lie above another if it is made at high pressure or temperature. DFT can also misrank two forms, as r²SCAN puts rutile above anatase, and hcp Co above bcc.", "r²SCAN puts Cu's and Ag's filled d levels too high, so such a compound's gap is typically 0.8 to 1.5 eV too narrow, and can close."], "caution": "Some of these results are doubtful; see the notes after them.", "structure": {"cell": {"a": 7.399, "b": 10.355, "c": 7.049}, "sites": [["Ag", "4a", 0, 0, 0.25], ["Nb", "4b", 0.5, 0, 0.25], ["Nb", "8j", 0.245, 0.2338, 0], ["O", "8j", 0.0125, 0.1682, 0], ["O", "8j", 0.1094, 0.5746, 0], ["O", "16k", 0.1925, 0.3581, 0.1994]], "relaxed_in": "r²SCAN", "starting_structure": "a measured one from the Crystallography Open Database"}, "values": {"host_band_gap_eV": 3.04, "stable_charges": null, "transition_levels": [{"charges": "+4/+3", "above_valence_band_eV": 2.17, "below_conduction_band_eV": 0.87}, {"charges": "+3/+2", "above_valence_band_eV": null, "below_conduction_band_eV": null}, {"charges": "+2/+1", "above_valence_band_eV": null, "below_conduction_band_eV": null}, {"charges": "+1/0", "above_valence_band_eV": null, "below_conduction_band_eV": null}]}, "ground_state": {"method": "r²SCAN", "program": "our DFT code", "energy_above_hull_meV_per_atom": 9, "magnetic_order": "none"}, "notes_on_the_results": {"notes": ["VASP then ran HSE06 on two of the defect's structures and on the perfect cell, with the atoms held. Those are the states that were stable in r²SCAN or might become so, and the hybrid hasn't tested any other charge. The valence-band top is the perfect cell's highest level, moved by r²SCAN's step from its k-point to the true top, and the gap of 3.0 eV is HSE06's by our DFT code.", "As the Fermi level rises through the gap, the defect's charge seems to go from +4 to +3, then +2, then +1, then 0. (+4/+3) lies 2.17 eV above the valence-band top and 0.87 eV below the conduction-band bottom. (+3/+2) isn't settled: at a charge of +2, a further electron may well be held like the one before it, but this method can't show by how much. (+2/+1) isn't settled: at a charge of +2, a further electron may well be held like the one before it, but this method can't show by how much. (+1/0) isn't settled: at a charge of +1, a further electron may well be held like the one before it, but this method can't show by how much. It isn't known whether the defect can turn negative.", "Counting from the valence-band top, the study from r²SCAN's energies, in the same gap, has (+4/+3) at 2.36 eV; (+3/+2) not settled; (+2/+1) not settled; (+1/0) not settled. Not all of that study's levels are settled.", "At a charge of +4, it has 6 O at 2.01 to 2.13 Å, where Ag had 8 O at 2.48 to 2.73 Å, and lies 0.5 Å off the site. At a charge of +3, with one unpaired electron and 88% of the atoms' spin on one Nb, it has 6 O at 2.11 to 2.13 Å, where Ag had 8 O at 2.48 to 2.73 Å, and lies 0.4 Å off the site.", "At a charge of +4, HSE06 leaves a force of 0.7 eV/Å, net of any in the perfect cell, on an atom, so that state might gain up to some tenths of an eV by relaxing. The study in r²SCAN traps an electron 0.68 eV from the conduction-band bottom, at a charge of +3. Methods can differ by half an eV or more on such a carrier, even on one structure.", "Places off the site weren't searched at a charge of +4, and so small an ion may lie lower at one. Only the nearest neighbours are listed, so longer bonds may be left out.", "The remaining notes are on the crystal's structure and ground state.", "The crystal lies 9 meV per atom above another structure of this formula, one built by analogy with a form of AgTa₃O₈, in space group P2_1/c."]}, "run_times": {"this_property": ["Our DFT code, r²SCAN single point (24 atoms, 45 k-points): 9 s on 4 vCPUs (Intel Xeon).", "Our DFT code, HSE06 single point with band energies (24 atoms, 45 k-points, bands at 2 k-points): 2.2 min on 16 vCPUs (Intel Xeon).", "Our DFT code, r²SCAN single point with band energies (24 atoms, 4×4×4 k-mesh, bands at 4 k-points): 19 s on 4 vCPUs (Intel Xeon).", "Our DFT code, r²SCAN DFPT Γ-point phonons, permittivity and Born charges with their ground state (24 atoms, 72 k-points, 192-point k-mesh for the field's response in a reduced basis): 39 min on 16 vCPUs (Intel Xeon).", "pydefect, finite-size charge corrections, 19 runs: 2 to 14 s each on 4 vCPUs (AMD EPYC), summing to 81 s.", "Its runs, timed or not, include those on the perfect crystal, and the semilocal search for the defect's structures."]}}